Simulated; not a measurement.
{"formula": "SrTiO3", "space_group": "Pm-3m", "property": "a dopant's or impurity's charge states, levels and formation energy", "of": {"defect": "Ag on Ti's site"}, "series": ["Guests on Ti's site in SrTiO3 (Pm-3m)", "Ag on Ti's site in different crystals"], "results": {"r²SCAN": {"method": {"name": "r²SCAN supercell at one k-point, searched from several starting structures in PBEsol, with more supplied afterwards, corrected for its size, and set against HSE06's band edges, with the energies of the states that are stable or nearly so from a larger supercell of 130 atoms", "program": "VASP 6.6.1 for the supercells and the alignment of the band edges, and our DFT code for the host's permittivities, gap in HSE06 and competing phases, with our own scripts for the search, the relaxations and the size correction", "known_error": "As it's run here, against 33 measured levels of 4d and 5d metals on a site (21 in Si or Ge), this method was 0.18 eV off on average, or 14% of the gap (35% at worst), and mostly too high, where guessing mid-gap is 26% off. Any that it didn't find in the gap (5) count as at its edge. That passed our mark. The tests of the method as it's run here weren't blind: the calculation, and our rules for which values count, were refined after results on those cases had been seen, though nothing was fitted to them. Formation energies were checked only for 8 interstitial 3d metals in Si, and were 0.43 eV (16%) from measured ones on average, and mostly too low.", "formation_energies": "They are VASP's, all raised by 0.06 eV, which is our DFT code's difference from it on single points at a charge of −1, each with its own elements. That is because VASP's PAW files here are lighter. At a charge of −3 the shifted energy still lies about 0.17 eV above our DFT code's."}, "values": {"host_band_gap_in_HSE06_eV": 3.33, "stable_charges": [1, 0, -1, -2, -3], "further_charges_may_be_stable": true, "transition_levels": [{"charges": "+1/0", "above_valence_band_eV": 1.16, "below_conduction_band_eV": 2.17}, {"charges": "0/-1", "above_valence_band_eV": 1.22, "below_conduction_band_eV": 2.11}, {"charges": "-1/-2", "above_valence_band_eV": 1.86, "below_conduction_band_eV": 1.47}, {"charges": "-2/-3", "above_valence_band_eV": 2.4, "below_conduction_band_eV": 0.93}], "formation_energy_with_fermi_level_at_valence_band_top_eV": {"+1": 1.83, "0": 2.99, "-1": 4.22, "-2": 6.08, "-3": 8.48}, "formation_energy_with_fermi_level_in_mid_gap_eV": 2.55, "growth_for_these_energies": {"favours_the_defect": "most", "chemical_potentials_from_elements_at_0_K_eV": {"Ag": 0.0, "Ti": -8.87}, "in_equilibrium_with": ["elemental Ag", "O₂ gas at 1000 K and 1 bar", "solid Sr₄Ti₃O₁₀ from the Materials Project"]}, "unpaired_electrons": {"+1": 0, "0": 1, "-1": 2, "-2": 1, "-3": 0}}, "bader_charges": {"method": "Bader's partition of r²SCAN's density in our DFT code, on VASP's structures and spins, in units of e. They are usually much smaller than formal charges.", "by_the_cell's_charge": {"+2": {"guest": 1.29, "atom_that_it_replaces": 2.34, "nearest_neighbours": [{"element": "O", "count": 5, "mean_charge": -1.14, "in_the_perfect_crystal": -1.32}]}, "+1": {"guest": 1.58, "atom_that_it_replaces": 2.34, "nearest_neighbours": [{"element": "O", "count": 6, "mean_charge": -1.14, "in_the_perfect_crystal": -1.32}]}, "0": {"guest": 1.44, "atom_that_it_replaces": 2.34, "nearest_neighbours": [{"element": "O", "count": 6, "mean_charge": -1.18, "in_the_perfect_crystal": -1.32}]}, "−1": {"guest": 1.3, "atom_that_it_replaces": 2.34, "nearest_neighbours": [{"element": "O", "count": 6, "mean_charge": -1.22, "in_the_perfect_crystal": -1.32}]}, "−2": {"guest": 1.06, "atom_that_it_replaces": 2.34, "nearest_neighbours": [{"element": "O", "count": 6, "mean_charge": -1.25, "in_the_perfect_crystal": -1.32}]}, "−3": {"guest": 0.73, "atom_that_it_replaces": 2.34, "nearest_neighbours": [{"element": "O", "count": 6, "mean_charge": -1.26, "in_the_perfect_crystal": -1.32}]}}}, "second_code": {"method": "Our DFT code repeated the stable states in r²SCAN as single points on VASP's structures and spins, with its own PAW files and its own energies of the elements. It then searched each for a lower electronic state, with the spin free and the atoms held. The structures, the band edges, any change in a larger supercell and any hydrogen-like estimate are taken from the first calculation, so those aren't checked.", "levels_above_valence_band": {"(+1/0)": {"VASP_eV": 1.16, "dft_eV": 1.18, "difference_as_percent_of_the_gap": 0.3}, "(0/−1)": {"VASP_eV": 1.22, "dft_eV": 1.23, "difference_as_percent_of_the_gap": 0.1}, "(−1/−2)": {"VASP_eV": 1.86, "dft_eV": 1.8, "difference_as_percent_of_the_gap": -1.8}, "(−2/−3)": {"VASP_eV": 2.4, "dft_eV": 2.29, "difference_as_percent_of_the_gap": -3.3}}, "formation_energy_from_the_elements_in_mid_gap": {"VASP_eV": 11.36, "dft_eV": 11.42, "difference_as_percent": 0.6}, "search_by_charge": {"+2": "It found no state more than 0.05 eV lower.", "+1": "It found no state more than 0.05 eV lower.", "0": "It found no state more than 0.05 eV lower.", "−1": "It found no state more than 0.05 eV lower.", "−2": "It found no state more than 0.05 eV lower.", "−3": "It found no state more than 0.05 eV lower."}}, "g0w0": {"method": "Our DFT code ran G₀W₀ from r²SCAN, without spin–orbit coupling, on the host's own cell, with a k-mesh of 4×4×4, and on the defect's closed shells, with the supercell's 60 sites and one k-point. A closed shell's quasiparticle gives the level with the atoms held, and our own code corrects that for the cell's size, taking its charge as a point. VASP's energy of the relaxation that follows is added where an electron leaves, and subtracted where one arrives. A level that takes several electrons at once is the mean of its steps. These levels weren't converged in the cell's size or checked against measurements, and a d or f level can depend strongly on the functional from which G₀W₀ starts.", "host's_gap_eV": 3.41, "levels": {"(+1/0)": {"r²SCAN's_level_as_percent_of_HSE06's_gap": 35, "no_value_in_G₀W₀": "A run gave no result."}, "(−2/−3)": {"r²SCAN's_level_as_percent_of_HSE06's_gap": 72, "G₀W₀'s_level_above_its_valence_band_eV": 2.27, "as_percent_of_its_gap": 67, "steps": [{"from_charge": -3, "to_charge": -2, "G₀W₀'s_level_with_the_atoms_held_eV": 1.25, "r²SCAN's_relaxation_energy_eV": 0.95, "change_in_a_larger_supercell_eV": 0.08}]}}}}, "HSE06": {"method": {"name": "HSE06 supercell at one k-point, with the atoms relaxed from where r²SCAN left them after a search in PBEsol, and from the structures that were supplied afterwards, and corrected for its size, with r²SCAN's changes of energy in a larger supercell of 130 atoms", "program": "Our DFT code, after the semilocal runs in VASP 6.6.1, with our own scripts for the search, the relaxations and the size correction", "known_error": "As it's run here, against 33 measured levels of 4d and 5d metals on a site (21 in Si or Ge), this method was 0.12 eV off on average, or 10% of the gap (32% at worst), and mostly too high, where guessing mid-gap is 26% off. Any that it didn't find in the gap (6) count as at its edge. That passed our mark. The tests of the method as it's run here weren't blind: the calculation, and our rules for which values count, were refined after results on those cases had been seen, though nothing was fitted to them."}, "values": {"host_band_gap_eV": 3.33, "stable_charges": [1, -1, -2, -3], "further_charges_may_be_stable": true, "transition_levels": [{"charges": "+1/-1", "above_valence_band_eV": 1.09, "below_conduction_band_eV": 2.24}, {"charges": "-1/-2", "above_valence_band_eV": 1.45, "below_conduction_band_eV": 1.88}, {"charges": "-2/-3", "above_valence_band_eV": 2.07, "below_conduction_band_eV": 1.26}], "capture_of_a_carrier": {"charge_before": -1, "captures": "electron", "zero_phonon_line_eV": 1.88, "relaxation_energy_eV": 1.08, "mean_phonon_energy_meV": 86, "huang_rhys_factor": 12.5, "classical_barrier_to_nonradiative_capture_eV": 0.15, "emission_peak_if_radiative_eV": 0.8, "emission_width_at_300_K_eV": 0.74}}}, "DD-RSH-CAM": {"method": {"name": "DD-RSH-CAM supercell at one k-point, with the atoms relaxed from where r²SCAN left them after a search in PBEsol, and from the structures that were supplied afterwards, and corrected for its size, with r²SCAN's changes of energy in a larger supercell of 130 atoms", "program": "Our DFT code, after the semilocal runs in VASP 6.6.1, with our own scripts for the search, the relaxations and the size correction", "known_error": "As it's run here, against 31 measured levels of 4d and 5d metals on a site (21 in Si or Ge), this method was 0.17 eV off on average, or 13% of the gap (32% at worst), and mostly too high, where guessing mid-gap is 25% off. Any that it didn't find in the gap (6) count as at its edge. That passed our mark. It gave no value for 2 more. The tests of the method as it's run here weren't blind: the calculation, and our rules for which values count, were refined after results on those cases had been seen, though nothing was fitted to them."}, "values": {"host_band_gap_eV": 4.27, "stable_charges": [1, 0, -1, -2, -3], "further_charges_may_be_stable": true, "transition_levels": [{"charges": "+1/0", "above_valence_band_eV": 1.52, "below_conduction_band_eV": 2.75}, {"charges": "0/-1", "above_valence_band_eV": 1.54, "below_conduction_band_eV": 2.73}, {"charges": "-1/-2", "above_valence_band_eV": 1.77, "below_conduction_band_eV": 2.5}, {"charges": "-2/-3", "above_valence_band_eV": 2.51, "below_conduction_band_eV": 1.75}], "capture_of_a_carrier": {"charge_before": -1, "captures": "electron", "zero_phonon_line_eV": 2.5, "relaxation_energy_eV": 1.15, "mean_phonon_energy_meV": 89, "huang_rhys_factor": 12.9, "classical_barrier_to_nonradiative_capture_eV": 0.4, "emission_peak_if_radiative_eV": 1.35, "emission_width_at_300_K_eV": 0.78}}}}, "formation_energy_from_the_elements_in_mid_gap": {"about": "The guest comes from its element at 0 K, and any atom that it replaces returns to its own, so no compound limits their chemical potentials. The Fermi level is in the middle of HSE06's gap, and each method has its own lowest charge there. The elements have r²SCAN's structures and magnetic orders in each method, but for weak moments and moves worth under 0.05 eV, and any change that r²SCAN found in a larger supercell is added in each, unless the notes on HSE06 say otherwise. Unless it's noted otherwise, the r²SCAN and rev-vdW-DF2 values are VASP's, shifted by our DFT code's difference from it on single points in r²SCAN. The HSE06 value comes from the same code and supercells as its levels, with no dispersion forces. The rev-vdW-DF2 value comes from single points in VASP on r²SCAN's structures and spins, at each charge within 0.5 eV of the lowest in r²SCAN. HSE06's and rev-vdW-DF2's formation energies haven't been checked against measurements. The charge in mid-gap is −1 in r²SCAN, −2 in HSE06, −1 in rev-vdW-DF2. HSE06's value rests on elemental Ti, and a hybrid is poorly suited to a metal with partly filled d bands.", "r²SCAN": {"program": "VASP, shifted towards our DFT code", "charge": -1, "energy_eV": 11.42}, "HSE06": {"program": "our DFT code", "charge": -2, "energy_eV": 11.69, "by_charge_with_fermi_level_at_valence_band_top_eV": {"+1": 11.39, "−1": 13.57, "−2": 15.02, "−3": 17.08}}, "rev-vdW-DF2": {"program": "VASP, shifted towards our DFT code", "charge": -1, "energy_eV": 11.03}, "agreement": {"on_the_sign": "they agree", "spread_eV": 0.66, "spread_as_percent_of_the_mean_size": 6}}, "explaining_quantities": {"about": "These are for the first supercell, and the charges that came out stable, except those whose energy is only an estimate. Each functional relaxes from the last one's structure, and stops once it's predicted to gain under 8 meV more (16 in r²SCAN, after its first step), so distances may be a few hundredths of an Å off its own minimum, or still the last one's. One k-point can split bonds that should be equal, by as much as 6% for a soft centre in a narrow gap, and so a splitting of that size doesn't show a real distortion. A guest's move off its site may be false too. Orbitals are Kohn–Sham ones at the supercell's one k-point, which misses the band edges, and count from that functional's own valence-band top with no correction for the cell's charge, so they aren't transition levels. The nearest atoms needn't all be bonded.", "host_band_edges_on_r²SCAN's_structure_with_the_mean_potentials_aligned": {"r²SCAN": {"valence_band_top_eV": 0.0, "conduction_band_bottom_eV": 2.24}, "HSE06": {"valence_band_top_eV": -0.7, "conduction_band_bottom_eV": 2.63}}, "r²SCAN": {"moments_and_shares": "within VASP's atomic spheres", "nearest_atoms_of_the_replaced_atom_Å": {"O": [1.95, 1.95, 1.95, 1.95, 1.95, 1.95]}, "by_charge": {"+2": {"is_settled": false, "nearest_atoms_Å": {"O": [1.97, 1.98, 1.98, 1.99, 2.27, 2.64]}, "guest_off_its_site_Å": 0.08, "largest_move_of_a_host_atom_Å": 1.19, "the_cell's_moment_μB": 1, "moment_on_the_guest_μB": 0.09, "highest_filled_orbital": {"eV": -0.23, "percent_on_the_guest": 1}, "lowest_empty_orbital": {"eV": 0.55, "percent_on_the_guest": 11}}, "+1": {"no_atom_moved_in_this_functional": true, "nearest_atoms_Å": {"O": [1.99, 1.98, 1.99, 1.99, 1.99, 1.99]}, "guest_off_its_site_Å": 0.0, "largest_move_of_a_host_atom_Å": 0.29, "the_cell's_moment_μB": 0, "highest_filled_orbital": {"eV": -0.24, "percent_on_the_guest": 0}, "lowest_empty_orbital": {"eV": 0.86, "percent_on_the_guest": 33}}, "0": {"no_atom_moved_in_this_functional": true, "nearest_atoms_Å": {"O": [2.0, 2.0, 2.0, 2.0, 2.11, 2.11]}, "guest_off_its_site_Å": 0.0, "largest_move_of_a_host_atom_Å": 0.33, "the_cell's_moment_μB": 1, "moment_on_the_guest_μB": 0.35, "highest_filled_orbital": {"eV": 0.23, "percent_on_the_guest": 30}, "lowest_empty_orbital": {"eV": 0.87, "percent_on_the_guest": 35}}, "-1": {"no_atom_moved_in_this_functional": true, "nearest_atoms_Å": {"O": [2.07, 2.07, 2.09, 2.09, 2.1, 2.1]}, "guest_off_its_site_Å": 0.0, "largest_move_of_a_host_atom_Å": 0.35, "the_cell's_moment_μB": 2, "moment_on_the_guest_μB": 0.79, "highest_filled_orbital": {"eV": 0.29, "percent_on_the_guest": 33}, "lowest_empty_orbital": {"eV": 1.29, "percent_on_the_guest": 41}}, "-2": {"nearest_atoms_Å": {"O": [2.09, 2.09, 2.11, 2.11, 2.24, 2.24]}, "guest_off_its_site_Å": 0.0, "largest_move_of_a_host_atom_Å": 0.47, "the_cell's_moment_μB": 1, "moment_on_the_guest_μB": 0.48, "highest_filled_orbital": {"eV": 0.94, "percent_on_the_guest": 46}, "lowest_empty_orbital": {"eV": 1.63, "percent_on_the_guest": 49}}, "-3": {"nearest_atoms_Å": {"O": [2.16, 2.17, 2.17, 2.25, 2.26, 2.28]}, "guest_off_its_site_Å": 0.12, "largest_move_of_a_host_atom_Å": 0.5, "the_cell's_moment_μB": 0, "highest_filled_orbital": {"eV": 1.38, "percent_on_the_guest": 56}, "lowest_empty_orbital": {"eV": 2.91, "percent_on_the_guest": 0}}}}, "HSE06": {"moments_and_shares": "Hirshfeld's and Voronoi's, in our DFT code", "nearest_atoms_of_the_replaced_atom_Å": {"O": [1.95, 1.95, 1.95, 1.95, 1.95, 1.95]}, "by_charge": {"+2": {"is_settled": false, "nearest_atoms_Å": {"O": [1.96, 1.97, 1.97, 1.98, 2.37, 2.73]}, "guest_off_its_site_Å": 0.07, "largest_move_of_a_host_atom_Å": 1.26, "the_cell's_moment_μB": 1, "moment_on_the_guest_μB": 0.04, "highest_filled_orbital": {"eV": -0.3, "percent_on_the_guest": 1}, "lowest_empty_orbital": {"eV": 1.94, "percent_on_the_guest": 4}}, "+1": {"nearest_atoms_Å": {"O": [1.97, 1.98, 1.98, 1.98, 2.34, 2.73]}, "guest_off_its_site_Å": 0.16, "largest_move_of_a_host_atom_Å": 1.34, "the_cell's_moment_μB": 0, "highest_filled_orbital": {"eV": -0.3, "percent_on_the_guest": 1}, "lowest_empty_orbital": {"eV": 2.47, "percent_on_the_guest": 38}}, "-1": {"nearest_atoms_Å": {"O": [2.07, 2.07, 2.08, 2.08, 2.08, 2.08]}, "guest_off_its_site_Å": 0.0, "largest_move_of_a_host_atom_Å": 0.27, "the_cell's_moment_μB": 2, "moment_on_the_guest_μB": 0.87, "highest_filled_orbital": {"eV": 0.08, "percent_on_the_guest": 25}, "lowest_empty_orbital": {"eV": 2.35, "percent_on_the_guest": 42}}, "-2": {"nearest_atoms_Å": {"O": [2.09, 2.09, 2.11, 2.11, 2.24, 2.24]}, "guest_off_its_site_Å": 0.0, "largest_move_of_a_host_atom_Å": 0.46, "the_cell's_moment_μB": 1, "moment_on_the_guest_μB": 0.54, "highest_filled_orbital": {"eV": 0.68, "percent_on_the_guest": 39}, "lowest_empty_orbital": {"eV": 2.86, "percent_on_the_guest": 51}}, "-3": {"nearest_atoms_Å": {"O": [2.18, 2.19, 2.18, 2.27, 2.28, 2.29]}, "guest_off_its_site_Å": 0.1, "largest_move_of_a_host_atom_Å": 0.49, "the_cell's_moment_μB": 0, "highest_filled_orbital": {"eV": 1.19, "percent_on_the_guest": 52}, "lowest_empty_orbital": {"eV": 4.08, "percent_on_the_guest": 0}}}}, "DD-RSH-CAM": {"moments_and_shares": "Hirshfeld's and Voronoi's, in our DFT code", "nearest_atoms_of_the_replaced_atom_Å": {"O": [1.95, 1.95, 1.95, 1.95, 1.95, 1.95]}, "by_charge": {"+2": {"is_settled": false, "nearest_atoms_Å": {"O": [1.96, 1.97, 1.97, 1.98, 2.38, 2.76]}, "guest_off_its_site_Å": 0.08, "largest_move_of_a_host_atom_Å": 1.29, "the_cell's_moment_μB": 1, "moment_on_the_guest_μB": 0.03, "highest_filled_orbital": {"eV": -0.29, "percent_on_the_guest": 0}, "lowest_empty_orbital": {"eV": 3.14, "percent_on_the_guest": 4}}, "+1": {"nearest_atoms_Å": {"O": [1.96, 1.98, 1.98, 1.98, 2.34, 2.77]}, "guest_off_its_site_Å": 0.14, "largest_move_of_a_host_atom_Å": 1.35, "the_cell's_moment_μB": 0, "highest_filled_orbital": {"eV": -0.3, "percent_on_the_guest": 0}, "lowest_empty_orbital": {"eV": 3.27, "percent_on_the_guest": 39}}, "0": {"nearest_atoms_Å": {"O": [2.07, 2.08, 2.09, 2.09, 2.35, 2.74]}, "guest_off_its_site_Å": 0.17, "largest_move_of_a_host_atom_Å": 1.35, "the_cell's_moment_μB": 1, "moment_on_the_guest_μB": 0.55, "highest_filled_orbital": {"eV": 0.06, "percent_on_the_guest": 25}, "lowest_empty_orbital": {"eV": 3.85, "percent_on_the_guest": 52}}, "-1": {"nearest_atoms_Å": {"O": [2.07, 2.07, 2.09, 2.09, 2.09, 2.09]}, "guest_off_its_site_Å": 0.0, "largest_move_of_a_host_atom_Å": 0.25, "the_cell's_moment_μB": 2, "moment_on_the_guest_μB": 0.9, "highest_filled_orbital": {"eV": -0.28, "percent_on_the_guest": 16}, "lowest_empty_orbital": {"eV": 3.25, "percent_on_the_guest": 43}}, "-2": {"nearest_atoms_Å": {"O": [2.1, 2.1, 2.11, 2.12, 2.25, 2.25]}, "guest_off_its_site_Å": 0.0, "largest_move_of_a_host_atom_Å": 0.44, "the_cell's_moment_μB": 1, "moment_on_the_guest_μB": 0.58, "highest_filled_orbital": {"eV": 0.41, "percent_on_the_guest": 33}, "lowest_empty_orbital": {"eV": 3.84, "percent_on_the_guest": 55}}, "-3": {"nearest_atoms_Å": {"O": [2.2, 2.2, 2.2, 2.27, 2.28, 2.3]}, "guest_off_its_site_Å": 0.09, "largest_move_of_a_host_atom_Å": 0.48, "the_cell's_moment_μB": 0, "highest_filled_orbital": {"eV": 0.97, "percent_on_the_guest": 50}, "lowest_empty_orbital": {"eV": 5.04, "percent_on_the_guest": 0}}}}}, "structure": {"host": {"relaxed_in": "r²SCAN", "relaxed_by": "our DFT code", "cell": {"a": 3.907}, "sites": [["Sr", "1a", 0, 0, 0], ["Ti", "1b", 0.5, 0.5, 0.5], ["O", "3c", 0, 0.5, 0.5]], "starting_structure": "a measured one from the Crystallography Open Database"}, "defect_in_r²SCAN": {"supercell_vectors_Å": [[3.907, 7.813, 3.907], [3.907, 3.907, -7.813], [-3.907, 7.813, -3.907]], "the_16_nearest_atoms_from_the_guest_by_charge_Å": {"+2, not settled": [["O", 0.05, -0.03, -1.97], ["O", 0.0, 0.04, 1.98], ["O", -0.32, 1.95, -0.04], ["O", 0.27, -1.97, 0.03], ["O", -2.22, -0.45, 0.03], ["O", 2.43, 1.03, 0.01], ["Sr", -1.99, 1.89, 1.9], ["Sr", 1.86, -2.0, -2.02], ["Sr", 1.89, -2.0, 2.04], ["Sr", -2.05, 1.94, -1.96], ["Sr", -2.0, -1.99, 1.97], ["Sr", -2.05, -1.95, -1.97], ["Sr", 1.83, 2.04, -2.1], ["Sr", 1.85, 2.02, 2.12], ["Ti", -0.09, 3.9, -0.02], ["Ti", -0.02, -3.92, 0.02]], "+1": [["O", -0.22, 1.96, -0.18], ["O", 0.0, 0.22, 1.97], ["O", 0.22, -1.96, 0.19], ["O", 1.97, 0.25, -0.01], ["O", 0.01, -0.22, -1.98], ["O", -1.98, -0.25, 0.02], ["Sr", -1.95, 1.95, 1.94], ["Sr", 1.95, -1.95, -1.95], ["Sr", 1.95, 1.94, 1.95], ["Sr", 1.94, 1.95, -1.95], ["Sr", -1.95, -1.94, -1.96], ["Sr", -1.95, -1.95, 1.95], ["Sr", 1.98, -1.95, 1.98], ["Sr", -1.98, 1.95, -1.98], ["Ti", -0.02, 3.94, -0.02], ["Ti", 0.02, -3.95, 0.02]], "0": [["O", 0.01, -0.21, -1.99], ["O", -0.01, 0.22, 1.99], ["O", 1.99, 0.25, -0.02], ["O", -1.99, -0.25, 0.02], ["O", 0.23, -2.09, 0.19], ["O", -0.23, 2.09, -0.19], ["Sr", 1.94, -1.95, -1.96], ["Sr", -1.94, 1.95, 1.95], ["Sr", 1.96, 1.96, -1.94], ["Sr", -1.96, -1.96, 1.94], ["Sr", -1.95, -1.95, -1.95], ["Sr", 1.95, 1.95, 1.95], ["Sr", 1.98, -1.94, 1.98], ["Sr", -1.98, 1.94, -1.98], ["Ti", -0.02, 3.93, -0.02], ["Ti", 0.02, -3.93, 0.02]], "-1": [["O", 0.11, 0.09, -2.07], ["O", -0.11, -0.09, 2.07], ["O", 0.3, -2.07, -0.08], ["O", -0.3, 2.07, 0.08], ["O", -2.07, -0.32, -0.07], ["O", 2.07, 0.32, 0.07], ["Sr", -1.95, 1.95, -1.95], ["Sr", 1.95, -1.95, 1.95], ["Sr", 1.95, 1.96, -1.95], ["Sr", -1.95, -1.96, 1.95], ["Sr", 1.96, -1.94, -1.97], ["Sr", -1.96, 1.94, 1.97], ["Sr", -1.94, -1.96, -1.97], ["Sr", 1.94, 1.96, 1.97], ["Ti", 3.92, -0.01, 0.0], ["Ti", -3.92, 0.01, 0.0]], "-2": [["O", -0.04, -0.23, 2.07], ["O", 0.04, 0.24, -2.08], ["O", 2.09, 0.3, 0.0], ["O", -2.09, -0.3, 0.0], ["O", 0.29, -2.2, -0.27], ["O", -0.34, 2.2, 0.21], ["Sr", 1.93, -1.93, 1.92], ["Sr", -1.92, 1.93, -1.92], ["Sr", -1.93, -1.95, -1.94], ["Sr", 1.93, 1.94, 1.95], ["Sr", 1.93, 1.97, -1.94], ["Sr", -1.94, -1.97, 1.94], ["Sr", -1.98, 1.93, 1.99], ["Sr", 1.98, -1.93, -2.0], ["Ti", 3.91, 0.0, 0.0], ["Ti", -3.91, 0.0, 0.0]], "-3": [["O", 0.1, -2.11, -0.44], ["O", -0.45, -0.09, 2.12], ["O", 2.12, 0.5, 0.04], ["O", 0.09, 0.43, -2.2], ["O", -2.24, -0.08, -0.31], ["O", -0.34, 2.25, 0.2], ["Sr", 1.87, -1.88, 1.88], ["Sr", 1.91, -1.83, -2.04], ["Sr", 1.84, 2.04, 1.92], ["Sr", -2.05, -1.92, 1.86], ["Sr", -1.97, 1.97, -1.93], ["Sr", -2.0, -1.89, -1.99], ["Sr", 1.9, 2.06, -1.96], ["Sr", -2.03, 1.98, 1.93], ["Ti", 3.85, 0.06, -0.05], ["Ti", -0.06, -3.86, -0.05]]}}}, "notes": {"on all the methods": ["The perfect crystal gains by a distortion that a defect or a carrier set off in another calculation, so it is probably unstable at 0 K. These numbers count from the undistorted form, and a state whose cell has taken up that distortion comes out too low.", "Charges from +2 to −3 were calculated, in a supercell of 60 atoms whose images lie 9.6 Å apart. There, at one mean-value k-point, away from Γ, VASP relaxed 59 defect structures with PBEsol, and then, with r²SCAN, the best at each charge that the defect held. A relaxation stops, often at its first step in the second functional, once it is predicted to gain under 4 meV more in the first or 8 meV in the second (16 after its first step), and that gain is counted. One that runs out of steps may have up to 50 meV left. The size correction (after Kumagai and Oba) uses a static permittivity taken as over 200. In our DFT code's perturbation theory with r²SCAN a polar vibration is imaginary, at 91i cm⁻¹, so the crystal has no static permittivity of its own, and that vibration is taken as real and very soft. Of the structures in PBEsol, 36 began from random distortions, at charges of +1, 0, −1, −2 and −3. Where PBEsol left other forms near the best there, the lowest few were relaxed in r²SCAN too. Last, at +1, six in PBEsol began with two of the host's O atoms joined. That stage found no clearly lower state that is counted. After all that, three more structures were supplied, since other runs of ours suggested a lower state or a further stable charge. At +2 and +1 there were two from a separate search of ours for the same defect, in r²SCAN and HSE06, whose moves of the atoms were copied from a wider supercell. At 0 there was one that we had relaxed from the structure that was supplied at the next charge. Each was relaxed in r²SCAN in the first supercell and, if it was sound there, in the larger one, which decides. At +2 it gave the only state that the defect holds by itself in r²SCAN. At +1 and 0 it gave no clearly lower state that is counted in r²SCAN. This study's search in PBEsol hadn't reached +2.", "Only the nearest neighbours are listed, so longer bonds may be left out.", "Every value leaves out spin–orbit coupling, which in r²SCAN narrows the host's gap by 0.02 eV (1%).", "The host was relaxed with its symmetry kept. On a coarser k-mesh that both codes took, VASP's gap with the supercell's PAW files differs from our DFT code's in HSE06 by −0.077 eV (−2.3%), and in DD-RSH-CAM by −0.089 eV (−2.1%). The conduction-band bottom is set by our DFT code's gap, so depths below it from VASP's cells would change by as much against VASP's own.", "DD-RSH-CAM's share of exact exchange comes from the electronic permittivity in r²SCAN, and wasn't made self-consistent. Fitted to the screening in the random-phase approximation on r²SCAN's bands, its inverse range is 1.43 Å⁻¹.", "The search can still miss a lower structure. In 91 settled defects of a random sample, twelve further random starting structures at each charge that they held lowered the least energy at some Fermi level by over 0.1 eV in 11, in r²SCAN's first supercell. The median of those falls was 0.4 eV (17% of the gap), and the largest 1.9 eV. Counting unstable charges too, 27 of 424 states fell by over 0.1 eV. This record's values include no such further random structures.", "To scale any error here, 0.1 eV is 3% of this crystal's gap in HSE06. The tests and other runs of ours that the methods' notes cite mostly used earlier builds of the programs."], "on r²SCAN": ["Aligned by the mean electrostatic potential, HSE06's valence-band top lies 0.70 eV below r²SCAN's, and its conduction-band bottom 0.39 eV above r²SCAN's, whose gap is 2.24 eV with the supercell's settings. Unless it is said below, a deep level stays put while those edges move, so its depth changes by that edge's shift.", "With r²SCAN, VASP also relaxed the states that are stable or nearly so in a larger supercell, of 130 atoms whose images lie 12.4 Å apart, and corrected them likewise. That changed their energies by −0.07 eV at +2, +0.01 eV at +1, −0.08 eV at 0, −0.11 eV at −1, −0.05 eV at −2 and +0.03 eV at −3. The results include those changes, while the structures and the relaxation that follows a capture are the first cell's. Any other charge takes the change of the nearest one that was repeated. Counting from the valence-band top, the first cell alone gave (+2/+1) at 0.04 eV; (+1/−1) at 1.25 eV; (−1/−2) at 1.80 eV; (−2/−3) at 2.32 eV. Not all of that is settled. A still larger cell might move the formation energy by up to as much again, either way.", "It isn't clear whether one of its orbitals shifts with a band edge from r²SCAN to HSE06, which leaves its level (+2/+1) unsettled.", "At a charge of −3, it has 6 O at 2.16 to 2.28 Å, where Ti had 6 O at 1.95 Å. At a charge of −2, with one unpaired electron and 46% of the atoms' spin on one Ag, it has 6 O at 2.09 to 2.24 Å, where Ti had 6 O at 1.95 Å. At a charge of −1, with two unpaired electrons and 39% of the atoms' spin on one Ag, it has 6 O at 2.07 to 2.10 Å, where Ti had 6 O at 1.95 Å. At a charge of 0, with one unpaired electron and 69% of the atoms' spin on one Ag and two O, it has 6 O at 2.00 to 2.11 Å, where Ti had 6 O at 1.95 Å. At a charge of +1, it has 6 O at 1.99 Å, where Ti had 6 O at 1.95 Å.", "Of that relaxation, 0.27 eV is the correction for the cell's size, mostly for the ions' polarisation beyond it. The motion and its forces are only those within the cell. By the forces that set off that motion, the phonons' mean energy is 76 meV, and so the Huang–Rhys factor is 10. That makes the band 0.57 eV wide at half its height in the cold, and 0.60 eV at 300 K. The two states' parabolas cross 0.38 eV up, which is the classical barrier to capture without light. Any error in HSE06's gap passes into these energies. Stiff modes rule the phonons' mean energy, so the Huang–Rhys factor is a lower bound. This isn't the light of a transition within Ag's own d or f shells, which wasn't calculated. The hole is taken from its band's edge, though by this method it first traps itself in this crystal, by perhaps 0.15 eV, which would lower the zero-phonon line by as much. In our tests of an earlier version of this method in GaN, emission peaks were 0.15 to 0.9 eV too low, or 4 to 26% of its gap.", "Where Ag has a partly filled d or f shell, its levels are less sure, since r²SCAN misplaces such a shell. The study stops at a charge of +2, though the defect may have more electrons to lose. So a level may be missing, and the formation energy too high where the Fermi level is low.", "At a charge of +2 the last hole lies on the host, is repelled by the defect, and is bound by less than the valence-band top moves from r²SCAN to HSE06, so that charge isn't counted. Whether a charge more positive than +1 is stable isn't known, since that turns on an energy that this method can't give.", "These numbers aren't settled, and are only for information. With the Fermi level at the valence-band top, the formation energy came out at 1.71 eV at a charge of +2. Counted from the valence-band top, the runs put the level (+2/+1) at 0.12 eV.", "O₂ is taken as no richer than at 1000 K and 1 bar, and all else is at 0 K. With the Fermi level less than 0.50 eV below the conduction-band bottom its energy is below zero, so it would form until it had pushed the Fermi level back.", "The charge 0 is stable by only 0.03 eV, which is within this method's error, so it may not be stable at all. In such a compound of Ti, HSE06's gap may be too wide as well as too narrow, and the levels' depths err with it. The edges' error also passes into the formation energies of charged states, and of those with a shallow or localised carrier.", "The chemical potentials rest on energies at 0 K in r²SCAN, by our DFT code, of the elements, the host and any competing phases, each relaxed within its symmetry and searched for lower magnetic states in small cells. Those phases were picked from lists of known and predicted crystals by earlier calculations and learned potentials' estimates, so one may have been missed. Unmeasured cells that seem to be only the host with a little of the guest weren't counted."], "on HSE06": ["Our DFT code then relaxed the perfect cell and eight of the defect's structures in HSE06, on the same lattice. The perfect cell's atoms hardly moved. The valence-band top is the perfect cell's highest level, moved by HSE06's step from its k-point to the true top, and the gap of 3.3 eV is HSE06's by our DFT code.", "A charge of +2 isn't counted, since in r²SCAN the last carrier at +2 lies on the host, and is repelled by the defect.", "At each structure's end our DFT code searched for a lower electronic state, with the net spin free. The atoms were held in that search, so it can miss a state that is lower only once they have moved. For the states that count it found none more than 0.03 eV lower.", "Last, this hybrid relaxed the defect straight from each supplied structure. At +2 and +1 that gave the state that counts, whose gain on relaxing is from there. At 0 that gave no clearly lower state that is counted.", "With r²SCAN, VASP also relaxed the states that are stable or nearly so in a larger supercell, of 130 atoms whose images lie 12.4 Å apart, and corrected them likewise. That changed their energies by −0.07 eV at +2, +0.01 eV at +1, −0.08 eV at 0, −0.11 eV at −1, −0.05 eV at −2 and +0.03 eV at −3. HSE06 wasn't run in that cell, and its energies at those charges are given the same changes. Any other charge takes the change of the nearest one that was repeated. But the hybrid's state takes −0.10 eV at +1 instead, which is r²SCAN's change for another of its structures or spins.", "As the Fermi level rises through the gap, the defect's charge seems to go from +2 to +1, then −1, then −2, then −3. (+2/+1) isn't settled, and came out 0.40 eV above the valence-band top and 2.93 eV below the conduction-band bottom. (+1/−1) lies 1.09 eV above the valence-band top and 2.24 eV below the conduction-band bottom. It takes more than one electron at once (negative U), and there the charge 0 lies 0.20 eV higher. (−1/−2) lies 1.45 eV above the valence-band top and 1.88 eV below the conduction-band bottom. (−2/−3) lies 2.07 eV above the valence-band top and 1.26 eV below the conduction-band bottom.", "Not all of that study's levels are settled.", "At a charge of −3, it has 6 O at 2.18 to 2.29 Å, where Ti had 6 O at 1.95 Å. At a charge of −2, with one unpaired electron and 52% of the atoms' spin on one Ag, it has 6 O at 2.09 to 2.24 Å, where Ti had 6 O at 1.95 Å. At a charge of −1, with two unpaired electrons and 43% of the atoms' spin on one Ag, it has 6 O at 2.08 Å, where Ti had 6 O at 1.95 Å. At a charge of +1, it has 5 O at 1.97 to 2.34 Å, where Ti had 6 O at 1.95 Å (of which 1 O is now 2.73 Å away), and one O atom has moved 1.3 Å away from the defect's site, and two O have formed a bond of 1.46 Å. At a charge of +2, with one unpaired electron and 84% of the atoms' spin on two O, it has 5 O at 1.96 to 2.37 Å, where Ti had 6 O at 1.95 Å (of which 1 O is now 2.73 Å away), and one O atom has moved 1.3 Å away from the defect's site, and two O have formed a bond of 1.46 Å.", "The defect's own relaxation in HSE06 gained 0.79 eV at +2, 0.62 eV at +1, 0.06 eV at 0, 0.05 eV at −1, 0.04 eV at −2 and 0.08 eV at −3.", "At a charge of −1 the defect can capture an electron from the conduction-band bottom, which frees 1.88 eV. Of that relaxation, 0.40 eV is the correction for the cell's size, mostly for the ions' polarisation beyond it. The motion and its forces are only those within the cell. By the forces that set off that motion, the phonons' mean energy is 86 meV, and so the Huang–Rhys factor is 13. That makes the band 0.72 eV wide at half its height in the cold, and 0.74 eV at 300 K. The two states' parabolas cross 0.15 eV up, which is the classical barrier to capture without light. Any error in HSE06's gap passes into these energies. Stiff modes rule the phonons' mean energy, so the Huang–Rhys factor is a lower bound. This isn't the light of a transition within Ag's own d or f shells, which wasn't calculated. This hybrid's light, as it's calculated here, wasn't checked against measurement.", "Where Ag has a partly filled d or f shell, its levels are less sure, since its starting structures and spins come mostly from semilocal functionals, and a hybrid too can misplace such a shell. The study stops at a charge of +2, though the defect may have more electrons to lose. So a level may be missing where the Fermi level is low.", "In such a compound of Ti, HSE06's gap may be too wide as well as too narrow, and the levels' depths err with it.", "The search can miss holes that are trapped on separate anions, and the hybrid was given a further start for them only where its notes say so, on one choice of atoms. So a state with several holes may lie lower than any here, by some tenths of an eV or more, which would move or add levels on the valence band's side."], "on DD-RSH-CAM": ["Our DFT code then relaxed the perfect cell and eight of the defect's structures in DD-RSH-CAM, on the same lattice. The perfect cell's atoms hardly moved. The valence-band top is the perfect cell's highest level, moved by DD-RSH-CAM's step from its k-point to the true top, and the gap of 4.3 eV is DD-RSH-CAM's by our DFT code. DD-RSH-CAM's share of exact exchange falls from 100% at short range to 18% at long range, which is the inverse of the crystal's electronic permittivity, and is half way between at 0.3 Å. Where a band edge is made of d levels whose shell isn't full, DD-RSH-CAM's gap can be far too wide: by 1 to 3 eV in the monoxides from MnO to NiO (Liu et al., 2020, J. Phys.: Condens. Matter 32, 015502). In our tests it is 0.7 eV too wide in TiO₂, whose shell is empty, and in LiCoO₂, whose cobalt has no moment, it is 6.5 eV where HSE06 gives 4.2.", "A charge of +2 isn't counted, since in r²SCAN the last carrier at +2 lies on the host, and is repelled by the defect.", "At each structure's end our DFT code searched for a lower electronic state, with the net spin free. The atoms were held in that search, so it can miss a state that is lower only once they have moved. For the states that count it found none more than 0.03 eV lower.", "Last, this hybrid relaxed the defect straight from each supplied structure. At +2, +1 and 0 that gave the state that counts, whose gain on relaxing is from there.", "With r²SCAN, VASP also relaxed the states that are stable or nearly so in a larger supercell, of 130 atoms whose images lie 12.4 Å apart, and corrected them likewise. That changed their energies by −0.07 eV at +2, +0.01 eV at +1, −0.08 eV at 0, −0.11 eV at −1, −0.05 eV at −2 and +0.03 eV at −3. DD-RSH-CAM wasn't run in that cell, and its energies at those charges are given the same changes. Any other charge takes the change of the nearest one that was repeated. But the hybrid's state takes −0.10 eV at +1 and −0.13 eV at 0 instead, which is r²SCAN's change for another of its structures or spins.", "As the Fermi level rises through the gap, the defect's charge seems to go from +2 to +1, then 0, then −1, then −2, then −3. (+2/+1) isn't settled, and came out 1.03 eV above the valence-band top and 3.24 eV below the conduction-band bottom. (+1/0) lies 1.52 eV above the valence-band top and 2.75 eV below the conduction-band bottom. (0/−1) lies 1.54 eV above the valence-band top and 2.73 eV below the conduction-band bottom. (−1/−2) lies 1.77 eV above the valence-band top and 2.50 eV below the conduction-band bottom. (−2/−3) lies 2.51 eV above the valence-band top and 1.75 eV below the conduction-band bottom.", "That puts (+2/+1) 3.21 eV, (+1/0) 2.17 eV, (0/−1) 2.11 eV, (−1/−2) 1.47 eV and (−2/−3) 0.93 eV below HSE06's conduction-band bottom. Not all of that study's levels are settled.", "At a charge of −3, it has 6 O at 2.20 to 2.30 Å, where Ti had 6 O at 1.95 Å. At a charge of −2, with one unpaired electron and 55% of the atoms' spin on one Ag, it has 6 O at 2.10 to 2.25 Å, where Ti had 6 O at 1.95 Å. At a charge of −1, with two unpaired electrons and 43% of the atoms' spin on one Ag, it has 6 O at 2.08 Å, where Ti had 6 O at 1.95 Å. At a charge of 0, with one unpaired electron and 51% of the atoms' spin on one Ag, it has 5 O at 2.07 to 2.35 Å, where Ti had 6 O at 1.95 Å (of which 1 O is now 2.74 Å away), and one O atom has moved 1.3 Å away from the defect's site, and two O have formed a bond of 1.45 Å. At a charge of +1, it has 5 O at 1.96 to 2.34 Å, where Ti had 6 O at 1.95 Å (of which 1 O is now 2.77 Å away), and one O atom has moved 1.4 Å away from the defect's site, and two O have formed a bond of 1.44 Å.", "The defect's own relaxation in DD-RSH-CAM gained 0.81 eV at +2, 0.61 eV at +1, 0.20 eV at 0, 0.11 eV at −1, 0.11 eV at −2 and 0.18 eV at −3.", "At a charge of −1 the defect can capture an electron from the conduction-band bottom, which frees 2.50 eV. The atoms then move, by 2.6 amu^½ Å in mass-weighted distance, and give 1.15 eV to phonons, so the emission peaks at 1.35 eV. Of that relaxation, 0.42 eV is the correction for the cell's size, mostly for the ions' polarisation beyond it. The motion and its forces are only those within the cell. By the forces that set off that motion, the phonons' mean energy is 89 meV, and so the Huang–Rhys factor is 13. That makes the band 0.75 eV wide at half its height in the cold, and 0.78 eV at 300 K. The two states' parabolas cross 0.40 eV up, which is the classical barrier to capture without light. Any error in DD-RSH-CAM's gap passes into these energies. Stiff modes rule the phonons' mean energy, so the Huang–Rhys factor is a lower bound. This isn't the light of a transition within Ag's own d or f shells, which wasn't calculated. This hybrid's light, as it's calculated here, wasn't checked against measurement.", "Where Ag has a partly filled d or f shell, its levels are less sure, since its starting structures and spins come mostly from semilocal functionals, and a hybrid too can misplace such a shell. The study stops at a charge of +2, though the defect may have more electrons to lose. So a level may be missing where the Fermi level is low.", "The charges 0 and −1 are stable by 0.11 eV at most, which is within this method's error, so they may not all be stable.", "The search can miss holes that are trapped on separate anions, and the hybrid was given a further start for them only where its notes say so, on one choice of atoms. So a state with several holes may lie lower than any here, by some tenths of an eV or more, which would move or add levels on the valence band's side."]}, "run_times": ["HSE06 single point, with a search for lower states, in our DFT code, 2 runs (60 atoms): 207 to 808 s each on 8 vCPUs (AMD EPYC, Intel Xeon).", "HSE06 relaxation, with a search for lower states, in our DFT code, 6 runs (60 atoms): 83 to 3,977 s each on 8 vCPUs (AMD EPYC, Intel Xeon).", "HSE06 band edges of the host in our DFT code (5 atoms): 6 s on 16 vCPUs (AMD EPYC).", "DD-RSH-CAM single point, with a search for lower states, in our DFT code, 2 runs (60 atoms): 386 to 741 s each on 8 vCPUs (AMD EPYC).", "DD-RSH-CAM relaxation, with a search for lower states, in our DFT code, 7 runs (60 atoms): 120 to 1,520 s each on 8 vCPUs (AMD EPYC, Intel Xeon).", "DD-RSH-CAM band edges of the host in our DFT code (5 atoms): 7 s on 16 vCPUs (AMD EPYC).", "HSE06 relaxation, with a search for lower states, in our DFT code, 4 runs (60 atoms): 21 to 34 s each on one H100.", "DD-RSH-CAM relaxation, with a search for lower states, in our DFT code, 4 runs (60 atoms): 24 to 45 s each on one H100.", "HSE06 single point of a reference in our DFT code, 2 runs (1 to 2 atoms): 16 to 37 s each on 8 vCPUs (AMD EPYC).", "r²SCAN single point, with a search for lower states, in our DFT code, 7 runs (60 atoms): 38 to 140 s each on 8 vCPUs (AMD EPYC, AMD EPYC 9755, Intel Xeon).", "r²SCAN single point of a reference in our DFT code, 2 runs (1 to 2 atoms): 4 to 6 s each on 8 vCPUs (AMD EPYC).", "G₀W₀ of the host in our DFT code (5 atoms): 16 s on 16 vCPUs (Intel Xeon).", "G₀W₀ of a doped supercell in our DFT code, 2 runs (60 atoms): 41 to 66 s each on 16 vCPUs (AMD EPYC, Intel Xeon)."]}